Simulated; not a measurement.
{"formula": "C11H20Cl3GaN2", "space_group": "P-1", "property": "refractive index and optical absorption", "method": {"name": "r²SCAN+rVV10 by independent particles, moved to HSE06's gap, without excitons, local fields, phonons or spin–orbit coupling", "program": "dft", "known_error": "In our tests on three crystals of molecules or rare-gas atoms the refractive index was 6 to 9% too high, partly because their relaxed cells are denser than the measured ones."}, "notes": ["Local fields, which are strong in a molecule or a molecular ion, would lower the index most along its bonds, and can halve the birefringence.", "The onsets rest on HSE06's gap, which is too narrow in such crystals, and leave out excitons, which lower a real edge and so take back much of that error, or reverse it. In our two tests, that gap lay 0.3 and 0.4 eV above the measured edge of absorption.", "Coordinates of k are in the reciprocal axes of the conventional cell.", "The remaining notes are on the crystal's structure and ground state.", "In a crystal of molecules, the gap in r²SCAN+rVV10 was typically 35 to 45% narrower than by G₀W₀ in our tests."], "caution": "Some of these results are doubtful; see the notes after them.", "structure": {"cell": {"a": 9.128, "b": 9.344, "c": 10.21, "alpha": 99.92, "beta": 97.83, "gamma": 117.96}, "sites": [["N", "2i", 0.1584, 0.1777, 0.2755], ["N", "2i", 0.249, 0.001, 0.2524], ["H", "2i", 0.0064, 0.2265, 0.0545], ["H", "2i", 0.0475, 0.6266, 0.5981], ["H", "2i", 0.0549, 0.6399, 0.8531], ["H", "2i", 0.06, 0.2871, 0.4886], ["H", "2i", 0.0891, 0.8727, 0.7536], ["H", "2i", 0.1108, 0.7464, 0.1735], ["H", "2i", 0.1638, 0.4277, 0.1607], ["H", "2i", 0.1766, 0.472, 0.4369], ["H", "2i", 0.214, 0.8026, 0.4221], ["H", "2i", 0.28, 0.6749, 0.3281], ["H", "2i", 0.3048, 0.6964, 0.0729], ["H", "2i", 0.3315, 0.8845, 0.0376], ["H", "2i", 0.3412, 0.6734, 0.6451], ["H", "2i", 0.4011, 0.5267, 0.3958], ["H", "2i", 0.428, 0.4915, 0.227], ["H", "2i", 0.4042, 0.8182, 0.805], ["H", "2i", 0.4004, 0.8846, 0.6532], ["H", "2i", 0.4292, 0.8885, 0.4071], ["H", "2i", 0.4849, 0.8886, 0.1676], ["H", "2i", 0.4278, 0.4994, 0.6363], ["Ga", "2i", 0.137, 0.1655, 0.782], ["C", "2i", 0.0365, 0.2402, 0.2697], ["C", "2i", 0.0391, 0.319, 0.1509], ["C", "2i", 0.0593, 0.35, 0.4081], ["C", "2i", 0.1066, 0.0123, 0.2471], ["C", "2i", 0.245, 0.8385, 0.2217], ["C", "2i", 0.2953, 0.8, 0.3537], ["C", "2i", 0.3346, 0.272, 0.3008], ["C", "2i", 0.3489, 0.8285, 0.1196], ["C", "2i", 0.392, 0.1598, 0.2872], ["C", "2i", 0.4372, 0.4568, 0.3235], ["C", "2i", 0.4296, 0.8037, 0.7033], ["Cl", "2i", 0.1847, 0.4224, 0.8044], ["Cl", "2i", 0.2379, 0.1069, 0.6086], ["Cl", "2i", 0.288, 0.1664, 0.9687]], "relaxed_in": "r²SCAN+rVV10", "starting_structure": "a measured one from the Crystallography Open Database"}, "values": {"refractive_index_at_long_wavelengths": 1.66, "electronic_permittivity": 2.76, "refractive_index_at_589_nm": 1.69, "refractive_index_at_589_nm_by_polarisation": {"at 6° from c": 1.62, "nearly perpendicular to the bc plane": 1.71, "at 11° from b": 1.73}, "birefringence_at_long_wavelengths": 0.103, "birefringence_at_589_nm": 0.112, "abbe_number": 41, "onset_of_direct_absorption_at_1_per_μm_eV": 5.28, "onset_above_band_gap_eV": 0.07, "onset_of_direct_absorption_at_10_per_μm_eV": 5.3, "direct_absorption_at_589_nm_per_μm": 0, "efficiency_of_an_ideal_solar_cell_0.5_μm_thick_by_direct_absorption_percent": 0.0}, "ground_state": {"method": "r²SCAN+rVV10", "program": "dft", "energy_above_hull_meV_per_atom": 102, "magnetic_order": "none"}, "notes_on_the_results": {"notes": ["Every transition is moved up by 0.86 eV, which makes the least direct gap 5.28 eV, as in HSE06. The band gap in HSE06 is 5.22 eV, and without phonons nothing is absorbed between the two.", "The transition across r²SCAN+rVV10's least direct gap, at a point near k = (−0.41, 0.07, 0.15), is weak: its Kane energy 2|p|²/m is 0.26 eV, as a mean over polarisations. The first transition at that point whose mean Kane energy is 1 eV or more lies 0.13 eV higher. But absorption is strong just above that gap, so the transition across the least direct gap doesn't describe the edge.", "Some polarisation reaches 1 per μm at 5.28 eV, but from 5.66 to 5.92 eV none does, and only at 6.14 eV do they all. The first polarisation lies at 52° from a and the last at 55° from a, 31° apart. In between, the strongest absorption falls back to 0.00 per μm, at 5.76 eV.", "Up to 12 eV, the mean ε₂, smoothed by 0.1 eV, has peaks of 2.1 at 5.4 eV, 2.2 at 6.6 eV, 1.2 at 7.8 eV and 2.6 at 10.1 eV.", "A weaker band lies below the main absorption, and the onset at 1 per μm may be either's.", "The remaining notes are on the crystal's structure and ground state.", "Its volume ends 8% smaller than in the measured structure from which it began. The calculation leaves out thermal and zero-point expansion."]}, "run_times": {"this_property": ["HSE06 single point with band energies (74 atoms, 8 k-points, bands at 6 k-points): 42 s on 32 vCPUs (Intel Xeon).", "r²SCAN+rVV10 single point with independent-particle optics (74 atoms, 3×3×3 k-mesh, 286 bands, k·p interpolation between the k-points): 64 s on 16 vCPUs (AMD EPYC).", "r²SCAN+rVV10 single point with independent-particle optics (74 atoms, 3×3×3 k-mesh, 1 k-point for the optics, 112 empty bands): 35 s on 16 vCPUs (AMD EPYC).", "Together these used 49 vCPU-minutes."]}}